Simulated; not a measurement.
{"formula": "MgGa2Te3Se", "space_group": "P1", "property": "band gap under pressure", "method": {"name": "r²SCAN+rVV10, from cells of slightly less and more volume with the shape and atoms relaxed, at 0 K", "program": "dft", "known_error": "In our tests of r²SCAN on nine mostly stiff crystals without moments, the gap's dE/d ln V was on average 1.0 eV from the measured one and its dE/dP 7 meV per GPa, though a soft crystal's error per GPa can be many times that."}, "notes": ["The slopes leave out spin–orbit coupling, which can change them.", "The remaining notes are on the crystal's structure and ground state.", "The gap in r²SCAN+rVV10 is typically 20 to 30% too narrow, by our tests.", "With spin–orbit coupling a gap in r²SCAN+rVV10 is usually too narrow, so it needn't be nearer the real one than the gap without."], "values": {"gap_slope_with_pressure_meV_per_GPa": -70.6, "gap_slope_with_log_volume_eV": 2.35, "least_direct_gap_slope_with_log_volume_eV": -2.75, "hydrostatic_bulk_modulus_GPa": 33.3}, "structure": {"cell": {"a": 6.035, "b": 6.106, "c": 7.112, "alpha": 115.06, "beta": 113.86, "gamma": 91.01}, "sites": [["Mg", "1a", 0, 0, 0], ["Ga", "1a", 0.5273, 0.5286, 0.0087], ["Ga", "1a", 0.7612, 0.2862, 0.5197], ["Te", "1a", 0.1496, 0.1425, 0.7354], ["Te", "1a", 0.4024, 0.8855, 0.2875], ["Te", "1a", 0.9106, 0.4336, 0.2848], ["Se", "1a", 0.621, 0.6266, 0.7463]], "relaxed_in": "r²SCAN+rVV10", "starting_structure": "a calculated one from the Open Quantum Materials Database"}, "ground_state": {"method": "r²SCAN+rVV10", "program": "dft", "energy_above_hull_meV_per_atom": 43, "band_gap_eV": 1.92, "band_gap_with_spin_orbit_eV": 1.7, "magnetic_order": "none"}, "notes_on_the_results": {"notes": ["With 2% less and more volume (steps of 0.02 in ln V), and the shape and atoms relaxed, the pressure changes by +0.70 and −0.64 GPa, which is a bulk modulus of 33.3 GPa. Each 1% of volume changes a by 0.39%, b by 0.38% and c by 0.28%, and the angles too.", "The r²SCAN+rVV10 gap changes by −49 meV when squeezed and by +45 meV when stretched, so dE/d ln V is 2.35 eV and dE/dP is −70.6 meV per GPa.", "The least direct gap changes by +52 meV when squeezed and by −58 meV when stretched, so its dE/d ln V is −2.75 eV and its dE/dP is 82.6 meV per GPa."]}, "run_times": {"this_property": ["r²SCAN+rVV10 relaxation in a fixed cell, 9 runs (7 atoms, 180 k-points): from 21 s (1 step) to 58 s (4 steps) on 16 vCPUs (Intel Xeon), summing to 6.0 min.", "r²SCAN+rVV10 single point with band energies, 3 runs (7 atoms, 48 k-points): from 13 s (bands at 97 k-points) to 20 s (bands at 96 k-points) on 16 vCPUs (Intel Xeon), summing to 53 s.", "Together these used 1.8 vCPU-hours."]}}